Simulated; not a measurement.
{"formula": "Sc2CrRh9", "space_group": "P4/mmm", "property": "magnetic ground state among collinear orders", "method": {"name": "r²SCAN", "program": "dft", "known_error": "On metals of V to Ni other than oxides and halides in our tests, it told rightly whether a magnet has a net moment or is an antiferromagnet in 82 of 96, made strong magnets' net moments 14% too large on average, and gave moments to 13 of 22 that have no magnetic order. Its competing phases and elements may have used any of our builds. Put on one zero, their energies agreed within 0.13 meV per atom in nine of ten, but about one magnetic run in fifty ended in another state."}, "notes": ["The moments are spins alone, and a site's is that within a sphere whose radius is about 0.4 of its atom's shortest bond.", "r²SCAN puts the magnetic metals Cr, Fe and Co too low in energy beside many of their compounds, so one that has been made can seem unstable, most of all where that element is among its competing phases.", "Plain r²SCAN's moments in the antiferromagnetic metals that we tested were about right where the measured ones are large, but 1 to 2 μB too high where those are about 2 μB or less. Plain r²SCAN also gives moments, small or large, to many metals that have no magnetic order."], "caution": "Some of these results are doubtful; see the notes after them.", "structure": {"cell": {"a": 3.852, "c": 11.632}, "sites": [["Sc", "2g", 0, 0, 0.3328], ["Cr", "1a", 0, 0, 0], ["Rh", "1c", 0.5, 0.5, 0], ["Rh", "2e", 0, 0.5, 0.5], ["Rh", "2h", 0.5, 0.5, 0.3293], ["Rh", "4i", 0, 0.5, 0.1569]], "relaxed_in": "r²SCAN", "starting_structure": "a calculated one from the Alexandria database"}, "values": {"magnetic_order": "antiferromagnetic", "kind_of_order_is_decided_in_this_method": true, "net_moment_μB_per_formula_unit": 0.0, "site_moments_μB": {"Cr": [2.69, -2.69]}, "list_of_orders": [{"order": "the ground state's order (spins opposed in all of the Cr–Cr pairs at 3.85 Å and none at 11.63 Å)", "energy_meV_per_magnetic_atom": -77}, {"order": "spins opposed in all of the Cr–Cr pairs at 3.85 Å and all at 11.63 Å", "energy_meV_per_magnetic_atom": -70}, {"order": "spins opposed in none of the Cr–Cr pairs at 3.85 Å and all at 11.63 Å", "energy_meV_per_magnetic_atom": -3.9}, {"order": "parallel spins", "energy_meV_per_magnetic_atom": 0}]}, "ground_state": {"method": "r²SCAN", "program": "dft", "energy_above_hull_meV_per_atom": 8}, "notes_on_the_results": {"notes": ["By their coarse meshes of k-points, the list's energies can be several meV off.", "Spins are opposed in all of the Cr–Cr pairs at 3.85 Å and in none at 5.45 Å. The spins form alternating (110) layers, 2.7 Å apart.", "This is the lowest state found from seven collinear starts. The list's distances and energies, per Cr, are from rougher runs with fewer k-points, on the structure relaxed from parallel spins. With the full k-points, and relaxed only where that promised a gain, this state lies 83 meV per Cr below parallel spins. Relaxing this order promised next to no gain, so its structure is the one to which the parallel start relaxed. The list leaves out further states, from +53 up."]}}